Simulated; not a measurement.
{"formula": "Nb12O29", "space_group": "C2/m", "property": "Bader charges", "method": {"name": "r²SCAN, with Bader's analysis of the density", "program": "our DFT code", "known_error": "In our tests on over 100 crystals, our DFT code's and VASP's mean charges of an element differed by 0.01 e in the median, and by about 0.3 e at most, in perchlorates, where our DFT code's match a calculation with all the electrons."}, "notes": ["Sites are numbered by element in the order of the structure's list, and are given only where an element's atoms differ by 0.05 e or more.", "A Bader charge is not an oxidation state: in a salt it's usually smaller, and in an alloy it also counts how the atoms share the space.", "Our own script averages the atoms' charges, and gives any maximum of the density on a bond between two like atoms of a non-metal or metalloid to those atoms.", "Electrons between the atoms, as in an electride, count as an atom's unless the density has a maximum there.", "The remaining notes are on the crystal's structure and ground state.", "Without a U, r²SCAN can turn an insulating oxide or halide with moments into a metal.", "r²SCAN can give a metal moments that are too large, or that the real one lacks, and can choose the wrong order."], "values": {"mean_charges_e": {"Nb": 2.81, "O": -1.16}, "charges_of_unlike_sites_e": {"Nb1": 2.88, "Nb2": 2.79, "Nb3": 2.75, "Nb4": 2.84, "Nb5": 2.84, "Nb6": 2.78, "O1": -1.12, "O2": -1.22, "O3": -1.1, "O4": -1.05, "O5": -1.08, "O6": -1.11, "O7": -1.3, "O8": -1.13, "O9": -1.14, "O10": -1.23, "O11": -1.1, "O12": -1.23, "O13": -1.24, "O14": -1.24, "O15": -1.14}, "mean_basin_volumes_Å3": {"Nb": 9.7, "O": 15.3}}, "structure": {"cell": {"a": 20.845, "b": 3.812, "c": 15.786, "beta": 113.11}, "sites": [["Nb", "4i", 0.0386, 0, 0.1305], ["Nb", "4i", 0.0669, 0, 0.6016], ["Nb", "4i", 0.1191, 0, 0.4032], ["Nb", "4i", 0.1447, 0, 0.871], ["Nb", "4i", 0.2228, 0, 0.1324], ["Nb", "4i", 0.3011, 0, 0.4002], ["O", "2a", 0, 0, 0], ["O", "4i", 0.031, 0, 0.4384], ["O", "4i", 0.0567, 0, 0.8673], ["O", "4i", 0.0771, 0, 0.2831], ["O", "4i", 0.0993, 0, 0.7235], ["O", "4i", 0.1377, 0, 0.1385], ["O", "4i", 0.1659, 0, 0.5729], ["O", "4i", 0.1895, 0, 0.0014], ["O", "4i", 0.2185, 0, 0.4163], ["O", "4i", 0.249, 0, 0.8586], ["O", "4i", 0.2703, 0, 0.2776], ["O", "4i", 0.3336, 0, 0.1396], ["O", "4i", 0.3664, 0, 0.5563], ["O", "4i", 0.4131, 0, 0.413], ["O", "4i", 0.4547, 0, 0.8508]], "relaxed_in": "r²SCAN", "starting_structure": "a calculated one from the Materials Project"}, "ground_state": {"method": "r²SCAN", "program": "our DFT code", "energy_above_hull_meV_per_atom": 0, "magnetic_order": "ferromagnetic"}, "notes_on_the_results": {"notes": ["The basins leave out 3% of the cell, where the density is under 0.001 electrons per bohr³.", "The remaining notes are on the crystal's structure and ground state.", "The ground state's Fermi level lies about 0.7 eV above a gap of about 2.2 eV, with 2 electrons between them for every 41 atoms."]}, "run_times": {"this_property": ["Our DFT code, r²SCAN single point with Bader charges (41 atoms, 225 k-points, spin-polarised): 4.5 min on 16 vCPUs (AMD EPYC)."]}}